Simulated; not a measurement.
{"formula": "ZrNBr", "space_group": "Pmmn", "property": "orbital make-up of the electronic states", "method": {"name": "r²SCAN+rVV10, with Löwdin's projections of the states", "program": "our DFT code", "known_error": "In our tests on 61 crystals, our DFT code and VASP agreed within 0.05 eV on a centre and 1 point on a share nine times in ten, but another choice of orbitals often changes a share by 10 to 60% of itself, and typically moves a centre by 0.1 eV, or by 0.3 for an early metal's d and 0.7 for a metal's p."}, "notes": ["Our DFT code projects the states on free atoms' orbitals, made orthogonal by Löwdin's method, and our own script averages over energy, so counts and shares are approximate.", "A shell's centre is the mean energy of the middle 80% of its filled states, over all its element's atoms, and its marks are the means around their 10% and 90% points. Its count includes its share of the bonds, so a formally empty shell has one too.", "What a shell has below the lowest energy that is counted, as in the 2s bands of N, O and F, is left out, so its count can be short.", "Energies are from the valence-band top, and states are counted down to −12 eV. A shell may have gaps between its marks, so its centre is a mean and needn't be a level. Weight in a distant band can pull a mark far out, and the centre too.", "The shares of the highest filled and the lowest empty state are means over any states that are degenerate with them. Those within 0.3 eV can differ, since a flatter band nearby can outweigh that state.", "The rest of the states lies in shells that aren't named, such as most elements' outer s, or in no orbital, as between the atoms. Most metals' empty p shells aren't projected on, so their neighbours' counts and shares take in part of that weight.", "These states are calculated without spin–orbit coupling, which would split Br 4p.", "The remaining notes are on the crystal's structure and ground state.", "A real form can lie above another if it is made at high pressure or temperature. DFT can also misrank two forms, as r²SCAN puts rutile above anatase, and hcp Co above bcc.", "The gap in r²SCAN+rVV10 is typically 20 to 30% too narrow, by our tests."], "values": {"filled_shells": {"Zr 4d": {"electrons_per_atom": 2.0, "centre_eV": -3.11, "lower_mark_eV": -4.2, "upper_mark_eV": -1.5}, "N 2p": {"electrons_per_atom": 4.1, "centre_eV": -2.55, "lower_mark_eV": -4.1, "upper_mark_eV": -0.8}, "Br 4p": {"electrons_per_atom": 5.4, "centre_eV": -2.24, "lower_mark_eV": -3.6, "upper_mark_eV": -1.2}}, "shares_within_0.3_eV_of_the_valence_band_top_percent": {"N 2p": 79, "Zr 4d": 10, "Br 4p": 8, "the rest": 3}, "shares_within_0.3_eV_of_the_conduction_band_bottom_percent": {"Zr 4d": 95, "N 2p": 4, "the rest": 1}, "shares_of_the_highest_filled_state_percent": {"N 2p": 78, "Br 4p": 10, "Zr 4d": 9, "the rest": 3}, "shares_of_the_lowest_empty_state_percent": {"Zr 4d": 99, "the rest": 1}}, "structure": {"origin_choice": 2, "cell": {"a": 3.611, "b": 4.103, "c": 8.701}, "sites": [["Zr", "2a", 0.25, 0.25, 0.1017], ["N", "2b", 0.25, 0.75, 0.032], ["Br", "2b", 0.25, 0.75, 0.6586]], "relaxed_in": "r²SCAN+rVV10", "starting_structure": "a measured one from the Crystallography Open Database"}, "ground_state": {"method": "r²SCAN+rVV10", "program": "our DFT code", "energy_above_hull_meV_per_atom": 43, "magnetic_order": "none"}, "notes_on_the_results": {"notes": ["The remaining notes are on the crystal's structure and ground state.", "The crystal lies 43 meV per atom above another structure of this formula, one from the Materials Project in space group R-3m."]}, "run_times": {"this_property": ["Our DFT code, r²SCAN+rVV10 single point with density of states (6 atoms, 126 k-points, 1,470-point k-mesh for the density of states): 9 s on 16 vCPUs (AMD EPYC)."]}}